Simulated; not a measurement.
{"formula": "CuWO4", "space_group": "P-1", "property": "the elastic constants, and the bulk, shear and Young's moduli", "method": {"name": "small strains, starting from the crystal as relaxed in r²SCAN+rVV10", "program": "our DFT code", "run_in": "r²SCAN+rVV10", "as_run": ["Our DFT code strained the relaxed crystal, in r²SCAN+rVV10."], "by_quantity": ["bulk modulus: r²SCAN+rVV10, Hill's mean"], "in_general": "The cell is strained slightly along each independent direction, its atoms are relaxed, and the elastic constants are read from the stresses, in the ground state's own method and magnetic order. The moduli are Hill's means for a dense polycrystal at 0 K. They say how a perfect crystal gives at first, and nothing of when it yields or breaks. Our DFT code, VASP or ABINIT gives the forces and stresses, and our own scripts fit the constants to them. Outside our DFT code they also relax the atoms, and they correct VASP's stress for its cutoff."}, "notes": ["Our DFT code strained the relaxed crystal, in r²SCAN+rVV10."], "caution": "Some of these results are doubtful; see the notes after them.", "values": {"bulk_modulus_in_GPa": 133, "shear_modulus_in_GPa": 61, "Young's_modulus_in_GPa": 159}, "structure": {"cell": {"a": 4.67, "b": 4.859, "c": 5.822, "alpha": 88.04, "beta": 83.06, "gamma": 87.53}, "sites": [["Cu", "2i", 0.0045, 0.2469, 0.3429], ["W", "2i", 0.48, 0.2539, 0.8263], ["O", "2i", 0.2357, 0.9053, 0.3817], ["O", "2i", 0.2475, 0.4278, 0.6449], ["O", "2i", 0.2807, 0.9452, 0.9089], ["O", "2i", 0.2834, 0.4288, 0.1189]], "relaxed_in": "r²SCAN+rVV10", "starting_structure": "a measured one from the Crystallography Open Database"}, "notes_on_the_results": {"notes": ["Elastic constants in GPa (atoms relaxed under strains of about 1%, x along a and y in the plane of a and b): C₁₁ = 206, C₁₂ = 118, C₁₃ = 116, C₂₂ = 305, C₂₃ = 121, C₃₃ = 208, C₄₄ = 80.4, C₅₅ = 58.3, C₆₆ = 78.4, C₁₄ = −4.8, C₁₅ = −50.8, C₁₆ = −35.5, C₂₄ = −21.1, C₂₅ = −22.2, C₂₆ = −55.3, C₃₄ = −25.6, C₃₅ = −44.5, C₃₆ = −13.2, C₄₅ = 7.6, C₄₆ = 2.3, C₅₆ = −0.9.", "A polycrystal, by Hill's mean: bulk modulus 133 GPa, shear modulus 61.1 GPa, Young's modulus 159 GPa, Poisson's ratio 0.30. The crystal is so anisotropic that the mean is only a rough guide, since Reuss's and Voigt's bounds put the bulk modulus between 108 and 159 GPa."]}, "run_times": {"this_calculation": ["Our DFT code, r²SCAN+rVV10 relaxation in a fixed cell for the elastic constants, 13 runs (24 atoms, 80 k-points, spin-polarised): from 44 s to 95 s (both of those: 6 steps) on 16 vCPUs, summing to 13 min."]}}